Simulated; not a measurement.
{"formula": "CaAg2SiS4", "space_group": "I222", "property": "elastic stiffness", "method": {"name": "r²SCAN, from the stresses under strains of about 1% with the atoms relaxed, at 0 K", "program": "dft", "known_error": "In our tests of r²SCAN on semiconductors and insulators without moments, the bulk modulus was typically 6% from the measured one (167 crystals), and the shear modulus 4%, mostly too high (57)."}, "notes": ["The constants are the independent ones, in Voigt's notation, with x along a and y in the plane of a and b.", "The first three moduli are a polycrystal's, as Hill's means of Reuss's and Voigt's bounds, and they give the sound speeds and the Debye temperature. The hydrostatic bulk modulus is a single crystal's, in the limit of zero pressure. The minimum conductivity is Cahill's estimate of what vibrations alone would carry in the same solid fully disordered, at high temperature, and isn't the crystal's.", "An elastically stable crystal can still have unstable vibrations.", "The remaining notes are on the crystal's structure and ground state.", "r²SCAN puts Cu's and Ag's filled d levels too high, so such a compound's gap is typically 0.6 to 1.1 eV too narrow, and can close."], "structure": {"cell": {"a": 6.815, "b": 7.096, "c": 7.027}, "sites": [["Ag", "4g", 0, 0.2876, 0], ["Ca", "2b", 0.5, 0, 0], ["Si", "2c", 0, 0, 0.5], ["S", "8k", 0.1801, 0.1734, 0.3242]], "relaxed_in": "r²SCAN", "starting_structure": "a calculated one, made by putting other elements into a structure from the Materials Project or the Crystallography Open Database and relaxing it with the learned potential PET-OMat"}, "values": {"bulk_modulus_GPa": 48.4, "shear_modulus_GPa": 14.2, "young_modulus_GPa": 38.8, "poisson_ratio": 0.37, "elastically_stable": true, "elastic_constants_GPa": {"C11": 103, "C12": 37.9, "C13": 50.3, "C22": 72.0, "C23": 32.0, "C33": 51.2, "C44": 13.4, "C55": 11.2, "C66": 15.4}, "density_g_per_cm3": 4.03, "hydrostatic_bulk_modulus_GPa": 44.9, "bulk_modulus_bounds_GPa": [44.9, 51.9], "shear_modulus_bounds_GPa": [13.3, 15.1], "universal_anisotropy_index": 0.81, "bulk_over_shear_modulus": 3.41, "young_moduli_along_x_y_z_GPa": [53.1, 51.2, 23.5], "linear_compressibilities_along_x_y_z_per_TPa": [-0.55, 7.28, 15.5], "longitudinal_sound_speed_km_per_s": 4.09, "transverse_sound_speed_km_per_s": 1.88, "mean_sound_speed_km_per_s": 2.12, "debye_temperature_K": 228, "minimum_lattice_thermal_conductivity_W_per_m_K": 0.57}, "ground_state": {"method": "r²SCAN", "program": "dft", "energy_above_hull_meV_per_atom": 32, "magnetic_order": "none"}, "run_times": {"this_property": ["r²SCAN relaxation in a fixed cell for the elastic constants, 7 runs (8 atoms, 288 k-points): from 11 s (3 steps) to 27 s (6 steps) on 16 vCPUs (AMD EPYC), summing to 2.4 min.", "r²SCAN single point for the elastic constants (8 atoms, 288 k-points): 15 s on 4 vCPUs (AMD EPYC).", "Together these used 40 vCPU-minutes."]}}